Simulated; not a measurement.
{"formula": "Ag3MoCl8", "space_group": "C222", "property": "magnetic ground state among collinear orders", "method": {"name": "r²SCAN+U+rVV10 (U = 2.7 eV on Mo)", "program": "dft", "known_error": "On oxides and halides with a U in our tests, it told rightly whether a magnet has a net moment or is an antiferromagnet in 158 of 184, missed measured ordered moments by 0.3 μB on average, and gave an order to 10 of 11 that really have none. Its competing phases and elements may have used any of our builds. Put on one zero, their energies agreed within 0.13 meV per atom in nine of ten, but about one magnetic run in fifty ended in another state."}, "notes": ["The moments are spins alone, and a site's is that within a sphere whose radius is about 0.4 of its atom's shortest bond. That holds only a third to three quarters of a 4d or 5d ion's spin.", "A label such as Ag1 counts that element's sites, in the structure's order.", "The polarisation is averaged over about 0.1 eV."], "caution": "Some of these results are doubtful; see the notes after them.", "values": {"magnetic_order": "ferrimagnetic", "kind_of_order_is_decided_in_this_method": false, "net_moment_μB_per_formula_unit": 1.7, "magnetisation_T": 0.069, "site_moments_μB": {"Ag1": -0.33, "Ag2": -0.05, "Mo": 2.02, "Cl1": -0.14, "Cl3": -0.05}, "spin_polarisation_at_fermi_level_percent": 41, "list_of_orders": [{"order": "spins opposed in half of the Mo–Mo pairs at 6.49 Å and none at 7.54 Å", "energy_meV_per_magnetic_atom": -5.9}, {"order": "parallel spins on Mo with Ag1 opposed", "energy_meV_per_magnetic_atom": 0}, {"order": "spins opposed in all of the Mo–Mo pairs at 6.49 Å and none at 7.54 Å", "energy_meV_per_magnetic_atom": 11.0}, {"order": "spins opposed in none of the Mo–Mo pairs at 6.49 Å and all at 7.54 Å", "energy_meV_per_magnetic_atom": 71}]}, "structure": {"cell": {"a": 7.04, "b": 10.903, "c": 7.537}, "sites": [["Ag", "2a", 0, 0, 0], ["Ag", "4k", 0.25, 0.25, 0.7535], ["Mo", "2d", 0, 0, 0.5], ["Cl", "4g", 0, 0.2247, 0], ["Cl", "4h", 0, 0.2267, 0.5], ["Cl", "8l", 0.2478, -0.0016, 0.7274]], "relaxed_in": "r²SCAN+U+rVV10 (U = 2.7 eV on Mo)", "starting_structure": "a calculated one from the Alexandria database"}, "ground_state": {"method": "r²SCAN+U+rVV10", "program": "dft", "energy_above_hull_meV_per_atom": 19}, "notes_on_the_results": {"notes": ["By their coarse meshes of k-points, the list's energies can be several meV off.", "The magnetic order is undecided, since the lowest states are too close to rank with confidence. One of them has opposed spins and no net moment, and the values are for another.", "No state is clearly lower than this one, of those found from 18 collinear starts. The list's distances and energies, per Mo, are from rougher runs with fewer k-points, on the structure relaxed from parallel spins. With the full k-points, and relaxed only where that promised a gain, the best other state lies 0.1 meV per Mo lower. That is so slight that the state that parallel spins led to is shown by convention. The list leaves out further states, from +72 up.", "The electrons with a U may settle in several states, and this is the lowest that a search found in this cell.", "The crystal comes out as a metal with its U, which suits insulators: a U favours moments, and an order of charges or orbitals that would open a gap can be missed."]}}